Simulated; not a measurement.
{"formula": "Co2FeAl", "space_group": "Fm-3m", "property": "surface energy and work function", "of": {"face": "(1 1 1)", "terminations": ["half a plane of Co, with Al at 0.82 Å beneath it as cut", "half a plane of Co, with Fe at 0.82 Å beneath it as cut"]}, "method": {"name": "r²SCAN on a slab", "program": "dft", "known_error": "In our r²SCAN tests on four faces of Fe and Ni, work functions were 0.25 to 1.0 eV too low, and Fe's mean surface energy matched measurement; other magnets' are untested."}, "notes": ["The slab was started in the crystal's magnetic order, and no other was tried at the face.", "The surface stress is rough: in our test on one face of a metal, it went from 0.8 to 1.9 N/m with the mesh and the thickness.", "The moments are sizes, for each element's outermost atoms, however deep those lie. Each is within a sphere whose radius is about 0.4 of its atom's shortest bond, so a change in that bond at the face changes the value by that alone.", "The cut leaves half of one plane on each side, and a face that ends in a whole plane can have very different values.", "The cut breaks 21.6 Co–Al (2.45 Å), 21.6 Co–Co (2.83 Å), 21.6 Co–Fe (2.45 Å) and 21.6 Fe–Al (2.83 Å) bonds per nm², for the two new faces together.", "The slab's two sides differ, so its energy and stress are their means, and any pair of numbers is in the order of the terminations.", "The slab is bare and stoichiometric. A learned potential (PET-OMat) chose its cut and starting positions, from which r²SCAN relaxed it, with its middle held. A reconstruction may have been missed, and no other thickness was tried.", "The remaining notes are on the crystal's structure and ground state.", "r²SCAN can give a metal moments that are too large, or that the real one lacks, and can choose the wrong order."], "values": {"mean_surface_energy_J_per_m2": 2.9, "work_function_eV": [4.23, 4.1], "mean_tensile_surface_stress_averaged_over_directions_N_per_m": 1.4, "outer_atoms_move_out_from_slab_middle_A": [{"Co": -0.22}, {"Co": -0.12}], "moment_within_spheres_of_topmost_atoms_μB": [{"Co": 1.89, "Fe": 2.94}, {"Co": 1.86, "Fe": 3.04}], "their_moment_within_spheres_in_the_crystal_μB": [{"Co": 1.3, "Fe": 2.93}, {"Co": 1.3, "Fe": 2.93}]}, "structure": {"cell": {"a": 5.659}, "sites": [["Co", "8c", 0.25, 0.25, 0.25], ["Fe", "4a", 0, 0, 0], ["Al", "4b", 0.5, 0.5, 0.5]], "relaxed_in": "r²SCAN", "starting_structure": "a calculated one from the Materials Project", "slab": {"atoms": 32, "thickness_A": 13.1, "surface_cell": {"a": 4.0, "b": 6.93, "gamma": 90.0}}}, "ground_state": {"method": "r²SCAN", "program": "dft", "energy_above_hull_meV_per_atom": 0, "magnetic_order": "ferromagnetic"}, "notes_on_the_results": {"notes": ["Another cut of this face gives 2.98 J/m², as the mean of its two sides.", "Another cut of this face gives 3.08 J/m²."]}, "run_times": {"this_property": ["The learned potential PET-OMat, first guess at the structure, which DFT may not use (4 atoms): 10 s on 4 vCPUs (AMD EPYC).", "The learned potential PET-OMat, screening and relaxations of candidate slabs, 3 runs (at most 96 atoms): from 32 s (1 face) to 60 s (7 faces) on 16 vCPUs (AMD EPYC), summing to 2.1 min.", "r²SCAN relaxation in a fixed cell, 5 runs (spin-polarised, cell with vacuum): from 90 s (16 atoms, 81 k-points, 4 steps) to 8.3 min (32 atoms, 54 k-points, 6 steps) on 16 vCPUs (AMD EPYC), summing to 26 min.", "r²SCAN single point, 6 runs (spin-polarised): from 69 s (16 atoms, 196 k-points, cell with vacuum) to 15 min (32 atoms, 112 k-points, cell with vacuum) on 16 vCPUs, summing to 25 min.", "r²SCAN single point, 3 runs (4 atoms, spin-polarised): from 62 s (4,508 k-points) to 2.2 min (4,620 k-points) on 4 vCPUs (AMD EPYC), summing to 4.3 min.", "r²SCAN relaxation in a fixed cell, with its SCF unconverged (16 atoms, 81 k-points, spin-polarised, cell with vacuum): 91 s on 16 vCPUs (AMD EPYC).", "Together these used 15 vCPU-hours.", "These runs were for 5 cuts of its faces together."]}}